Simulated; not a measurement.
{"formula": "Pu(SO4)(TeO3)", "space_group": "P2_1/c", "property": "effective masses", "method": {"name": "r²SCAN+rVV10 without spin–orbit coupling or phonons, as the bare bands' conductivity masses, averaged over each edge's carriers at 300 K", "program": "The DFT code and BoltzTraP2 26.3.1"}, "notes": ["The layers lie in the bc plane.", "A carrier's mass is the harmonic mean over directions.", "The distance to the next band is the least at one k-point, among the states within 0.1 eV of the edge.", "A density-of-states mass is that of one band with both spins which would hold as many carriers.", "The moments are held in their order, which a real crystal may have lost at 300 K. Another order, even of nearly the same energy, can halve or double a heavy mass.", "Values are capped at 50 mₑ. A heavier mass is only rough, and the interpolation's noise can make it far too light.", "In reality an actinide's 5f bands are much changed by spin–orbit coupling and by correlation, which are left out, so the figures for any edge that is made of them are only a rough guide.", "Coordinates of k are in the reciprocal axes of the conventional cell.", "The remaining notes are on the crystal's structure and ground state.", "A partly filled 5f shell has several states in r²SCAN, and a calculation can end in one that is up to 0.1 eV per atom above the lowest, with another gap and another ranking of the magnetic orders.", "r²SCAN puts the filled 5f levels of plutonium too high and the empty ones too low, so the real gap may be much wider than r²SCAN's, as it was by 1.5 to 2 eV in our tests of three dioxides.", "r²SCAN+rVV10 can choose the wrong magnetic order, or give one to a crystal that really has none."], "caution": "Some of these results are doubtful; see the notes after them.", "structure": {"cell": {"a": 7.384, "b": 13.495, "c": 5.531, "beta": 109.37}, "sites": [["Pu", "4e", 0.0821, 0.1323, 0.4119], ["Te", "4e", 0.2459, 0.6269, 0.7749], ["S", "4e", 0.3785, 0.137, 0.0992], ["O", "4e", 0.0748, 0.7221, 0.8323], ["O", "4e", 0.0835, 0.5844, 0.4568], ["O", "4e", 0.1375, 0.5419, 0.9634], ["O", "4e", 0.249, 0.2182, 0.1348], ["O", "4e", 0.3059, 0.0965, 0.8385], ["O", "4e", 0.3624, 0.0621, 0.2904], ["O", "4e", 0.4255, 0.6731, 0.3374]], "relaxed_in": "r²SCAN+rVV10", "starting_structure": "a measured one from the Crystallography Open Database"}, "values": {"electron_mass_mₑ": "over 50", "electron_masses_by_direction_mₑ": {"along b": 42, "along c": "over 50", "normal to the bc plane": "over 50"}, "electron_mass_within_layers_mₑ": "over 50", "electron_density_of_states_mass_mₑ": 18, "effective_density_of_conduction_states_at_300_K_per_cm3": 1.9e+21, "conduction_bottom_at": "near k = (0.59, 0, −0.26)", "distance_to_the_next_conduction_band_of_its_spin_eV": 0.0, "distance_to_the_conduction_bottom_of_the_other_spin_eV": 0.97, "hole_mass_mₑ": 10, "hole_masses_by_direction_mₑ": {"at 7° from c": 5.3, "along b": 15, "at 7° from the normal to the bc plane": 24}, "hole_mass_within_layers_mₑ": 7.8, "hole_density_of_states_mass_mₑ": 4.4, "effective_density_of_valence_states_at_300_K_per_cm3": 2.3e+20, "valence_top_at": "zone-boundary point k = (0.5, 0, 0)", "distance_to_the_next_valence_band_of_its_spin_eV": 0.0, "distance_to_the_valence_top_of_the_other_spin_eV": 0.61}, "ground_state": {"method": "r²SCAN+rVV10", "program": "dft", "energy_above_hull_meV_per_atom": 0, "magnetic_order": "ferromagnetic", "kind_of_order_is_decided_in_this_method": false}, "notes_on_the_results": {"notes": ["The conduction band comes within 0.02 eV of its bottom at the zone-boundary point k = (0.5, 0, 0) too.", "Electrons, whose edge lies at a point near k = (0.59, 0, −0.26): 41.7 mₑ along b, 70 along c and 210 normal to the bc plane, with a harmonic mean of 69. Within the layers the mass runs from 41.7 mₑ along b to 70 along c, with a harmonic mean of 52, or 45.5 with the heavier counted as 50. Their band comes within 0.02 eV of that edge at the zone-boundary point k = (0.5, 0, 0), where the gap counts as direct. Their density-of-states mass, that of one band with both spins which would hold as many carriers as all their valleys do, is 17.7 mₑ. At the edge's own wavevector, the next band of its spin lies 0.04 eV higher. Among the states within 0.1 eV of the edge, that vertical distance falls to zero. The other spin's edge lies about 0.97 eV higher.", "The gap of these bands, 1.47 eV, is well under HSE06's, 3.11, so their edges may be other states than the real ones, or have other shapes.", "A check of the slopes at some points suggests that the interpolation makes the electrons about 10% too heavy.", "The remaining notes are on the crystal's structure and ground state.", "The ground state's moments on plutonium are the spins alone, without the orbital moments that spin–orbit coupling brings. The real moments on plutonium, and their order, may be quite different, or they may vanish.", "The magnetic order is undecided, since the lowest states are too close to rank with confidence.", "The gap depends on the order: in r²SCAN+rVV10 and on the same k-points, another state, with opposed spins and no net moment, has a gap that is 0.08 eV wider."], "on_the_method": {"known_error": "We have no test on magnets or on bands as narrow as its electrons' and holes', whose masses depend strongly on the functional, and whose real carriers often hop as small polarons."}}, "run_times": {"this_property": ["r²SCAN+rVV10 single point with band energies, 8 runs (40 atoms, 90 k-points, spin-polarised): from 2.6 min (bands at 1 k-point) to 5.6 min (bands at 160 k-points) on 16 vCPUs (AMD EPYC), summing to 35 min.", "BoltzTraP2, band interpolation and Boltzmann transport (40 atoms, 22 bands, 185 irreducible k-points): 6 s on 4 vCPUs (Intel Xeon).", "Together these used 9.5 vCPU-hours."]}}